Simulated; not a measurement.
{"formula": "ZnSe", "space_group": "P6_3mc", "property": "point defect", "of": {"defect": "Br on Se's site"}, "method": {"name": "HSE06 supercell at one k-point, with the atoms held where r²SCAN left them after a search in PBEsol, and corrected for its size", "program": "VASP 6.6.1, with our DFT code for the band gap and the permittivities, and pydefect 0.10.1 for the correction", "known_error": "Twenty donors' levels were 0.13 eV from measured ones on average, but the eight deeper than 0.1 eV were 0.3 off and the worst 1.2."}, "notes": ["Charges from +1 to −1 were calculated, in a supercell of 48 atoms whose images lie 10.4 Å apart. There, at one mean-value k-point, away from Γ, VASP relaxed nine defect structures with PBEsol, and then, with r²SCAN, the best at each charge that the defect held. A relaxation stops, often at its first step in the second functional, once it is predicted to gain under 4 meV more in the first or 8 meV in the second, and that gain is counted. One that runs out of steps may have up to 50 meV left. The size correction (after Kumagai and Oba) uses a static permittivity of 9.1 to 9.6 by axis.", "Only the nearest neighbours are listed, so longer bonds may be left out.", "The remaining notes are on the crystal's structure and ground state.", "The gap in r²SCAN is typically 20 to 30% too narrow, by our tests."], "caution": "Some of these results are doubtful; see the notes after them.", "structure": {"cell": {"a": 4, "c": 6.57}, "sites": [["Zn", "2b", "1/3", "2/3", 0], ["Se", "2b", "1/3", "2/3", 0.374]], "relaxed_in": "r²SCAN", "starting_structure": "a measured one from the Crystallography Open Database"}, "values": {"host_band_gap_eV": 2.46, "stable_charges": [1, 0], "transition_levels": [{"charges": "+1/0", "above_valence_band_eV": 2.43, "below_conduction_band_eV": 0.02, "kind": "shallow donor"}]}, "ground_state": {"method": "r²SCAN", "program": "our DFT code", "energy_above_hull_meV_per_atom": 0, "magnetic_order": "none"}, "notes_on_the_results": {"notes": ["VASP then ran HSE06 on three of the defect's structures and on the perfect cell, with the atoms held. Those are the states that were stable in r²SCAN or might become so, and the hybrid hasn't tested any other charge. The valence-band top is the perfect cell's highest level, moved by r²SCAN's step from its k-point to the true top, and the gap of 2.5 eV is HSE06's by our DFT code.", "As the Fermi level rises through the gap, the defect's charge goes from +1 to 0. (+1/0) is shallow: no deeper state of its electron was found, and a hydrogen-like model with a calculated band mass of 0.14 free-electron masses binds it by roughly 0.022 eV. No negative state was found to be stable in the gap (though the crossing (+1/−1) lies only 0.37 eV inside the conduction band).", "Counting from the valence-band top, the study from r²SCAN's energies, in the same gap, has (+1/0) shallow, about 0.022 eV from the conduction-band bottom by a hydrogen-like model.", "At a charge of +1, it has 4 Zn at 2.66 to 2.70 Å, where Se had 4 Zn at 2.45 Å.", "In HSE06 some of the charge is in a band at a charge of 0, so that state is left out.", "At a charge of −1 the extra electrons spread widely from each of the search's usual starting structures that settled in PBEsol, whose conduction band lies too low. So four distorted starting structures were relaxed again at a k-point where that band lies 0.48 eV higher. The lowest structure that kept those electrons localised was relaxed in r²SCAN at the usual k-point, and kept them there too.", "These further numbers aren't settled. A state at a charge of 0 isn't counted, since some of the charge is in a band. If it is counted, then by HSE06's own states, at +1, 0 and −1, (+1/0) lies 0.75 eV inside the conduction band. The energy of so spread an electron depends on the cell. At its one k-point, the perfect crystal's lowest empty level lies 1.16 eV above the conduction-band bottom, and the electron gains up to 0.12 eV by exchange with itself.", "A shallow level's depth isn't the hybrid's own, since the model takes its mass and permittivity from the study in r²SCAN. HSE06 often makes so wide a gap too narrow, by a few tenths of an eV or, in the widest, by over 2 eV, so levels may lie further from one edge or both than is given, and one just inside the true gap may be missed.", "Another form of this crystal is 4 meV per atom lower, so this one may be unstable to a distortion that this supercell can't hold."]}, "run_times": {"this_property": ["Our DFT code, r²SCAN single point (4 atoms, 144 k-points): 6 s on 4 vCPUs (AMD EPYC).", "Our DFT code, HSE06 single point (4 atoms, 144 k-points): 9 s on 16 vCPUs (AMD EPYC).", "Our DFT code, r²SCAN single point with band energies (4 atoms, 245 k-points, bands at 4 k-points): 7 s on 4 vCPUs (AMD EPYC).", "Our DFT code, r²SCAN DFPT Γ-point phonons, permittivity and Born charges with their ground state (4 atoms, 196 k-points, further k-points of its own for the field's response): 37 s on 4 vCPUs (AMD EPYC).", "pydefect, finite-size charge corrections, 11 runs: 2 to 3 s each on 4 vCPUs, summing to 24 s.", "Its runs, timed or not, include those on the perfect crystal, and the semilocal search for the defect's structures."]}}